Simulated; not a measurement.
{"formula": "Zn2MoO4(TeO3)", "space_group": "P2_1", "property": "point defect", "of": {"defect": "Al on Zn's site", "site": ["Zn", "2a", 0.0233, 0, 0.2616]}, "method": {"name": "HSE06 supercell at one k-point, with the atoms held where r²SCAN left them after a search in PBEsol, and corrected for its size", "program": "VASP 6.6.1, with our DFT code for the band gap and the permittivities, and pydefect 0.10.1 for the correction"}, "notes": ["VASP then ran HSE06 on four of the defect's structures and on the perfect cell, with the atoms held. Those are the states that were stable in r²SCAN or might become so, and the hybrid hasn't tested any other charge. The valence-band top is the perfect cell's highest level, moved by r²SCAN's step from its k-point to the true top, and the gap of 4.8 eV is HSE06's by our DFT code. These values leave out spin–orbit coupling, which hardly changes the ground state's gap.", "Only the nearest neighbours are listed, so longer bonds may be left out.", "The remaining notes are on the crystal's structure and ground state.", "In a wide-gap oxide of Ti, V, Nb, Ta, Mo or W, the gap in r²SCAN is typically 0 to 15% below the measured edge of absorption, by our tests."], "caution": "Some of these results are doubtful; see the notes after them.", "structure": {"cell": {"a": 5.163, "b": 8.43, "c": 7.267, "beta": 99.53}, "sites": [["Zn", "2a", 0.0233, 0, 0.2616], ["Zn", "2a", 0.4476, 0.176, 0.9859], ["Mo", "2a", 0.4227, 0.67, 0.4832], ["Te", "2a", 0.0141, 0.8886, 0.8574], ["O", "2a", 0.1882, 0.346, 0.954], ["O", "2a", 0.2057, 0.6972, 0.8689], ["O", "2a", 0.2212, 0.5204, 0.5522], ["O", "2a", 0.2454, 0.8484, 0.4473], ["O", "2a", 0.2522, 0.9891, 0.0487], ["O", "2a", 0.2872, 0.1935, 0.3453], ["O", "2a", 0.4966, 0.1096, 0.7337]], "relaxed_in": "r²SCAN", "starting_structure": "a measured one from the Crystallography Open Database"}, "values": {"host_band_gap_eV": 4.8, "stable_charges": [1, 0, -1], "transition_levels": [{"charges": "+1/0", "above_valence_band_eV": 4.19, "below_conduction_band_eV": 0.61}, {"charges": "0/-1", "above_valence_band_eV": 4.3, "below_conduction_band_eV": 0.5}]}, "ground_state": {"method": "r²SCAN", "program": "our DFT code", "energy_above_hull_meV_per_atom": 0, "magnetic_order": "none"}, "notes_on_the_results": {"notes": ["Charges from +1 to −3 were calculated, in a supercell of 66 atoms whose images lie 9.6 Å apart. There, at one mean-value k-point, away from Γ, VASP relaxed 20 defect structures with PBEsol, and then, with r²SCAN, the best at each charge that the defect held. A relaxation stops, often at its first step in the second functional, once it is predicted to gain under 4 meV more in the first or 8 meV in the second, and that gain is counted. One that runs out of steps may have up to 50 meV left. The size correction (after Kumagai and Oba) uses a static permittivity of 9.0 to 11.9 by axis. Of two sites it is on the one that is lowest at a charge of +1, by 0.09 eV in PBEsol. Its other charges were started only there, and on another site its levels may differ.", "As the Fermi level rises through the gap, the defect's charge goes from +1 to 0, then −1. (+1/0) lies 4.19 eV above the valence-band top and 0.61 eV below the conduction-band bottom. (0/−1) lies 4.30 eV above the valence-band top and 0.50 eV below the conduction-band bottom.", "Counting from the valence-band top, the study from r²SCAN's energies, in the same gap, has (+1/0) at 3.61 eV; (0/−1) unsettled at 4.51 eV. That study's energy at a charge of 0 isn't plain r²SCAN's, whose self-interaction tends to spread a carrier. The trapped electron's energy is taken from its orbital, as calculated in the same structure without that carrier.", "At a charge of +1, it has 6 O at 1.87 to 2.02 Å, where Zn had 6 O at 2.01 to 2.18 Å. At a charge of 0, with one unpaired electron and 84% of the atoms' spin on one Mo, it has 6 O at 1.82 to 2.04 Å, where Zn had 6 O at 2.01 to 2.18 Å. At a charge of −1, it has 6 O at 1.76 to 2.17 Å, where Zn had 6 O at 2.01 to 2.18 Å, and lies 0.3 Å off the site, and one O atom has moved 1.5 Å off its site.", "With self-interaction taken out, the study in r²SCAN traps an electron 1.19 eV from the conduction-band bottom, at a charge of 0. Methods can differ by half an eV or more on such a carrier, even on one structure.", "The charge 0 is stable by only 0.05 eV, which is within this method's error, so it may not be stable at all. In the study in r²SCAN, the last electron at a charge of −1 is bound hardly more deeply, if at all, than one that traps itself in the perfect crystal, which gains 0.65 eV with its self-interaction avoided. So it may belong or pass to the host, and that charge may not be stable. In such a compound of Mo, HSE06's gap may be too wide as well as too narrow, and the levels' depths err with it."], "on_the_method": {"known_error": "Twenty donors' levels were 0.13 eV from measured ones on average, but the eight deeper than 0.1 eV were 0.3 off and the worst 1.2."}}, "run_times": {"this_property": ["Our DFT code, r²SCAN single point (22 atoms, 36 k-points): 15 s on 4 vCPUs (AMD EPYC).", "Our DFT code, HSE06 single point with band energies (22 atoms, 20 k-points, bands at 1 k-point): 78 s on 16 vCPUs (AMD EPYC).", "Our DFT code, r²SCAN single point with band energies (22 atoms, 72 k-points, bands at 4 k-points): 12 s on 16 vCPUs (AMD EPYC).", "Our DFT code, r²SCAN DFPT Γ-point phonons, permittivity and Born charges with their ground state (22 atoms, 36 k-points, further k-points of its own for the field's response): 92 s on 16 vCPUs (AMD EPYC).", "pydefect, finite-size charge corrections, 28 runs: 2 to 4 s each on 4 vCPUs, summing to 65 s.", "Its runs, timed or not, include those on the perfect crystal, and the semilocal search for the defect's structures."]}}